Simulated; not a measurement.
{"formula": "CrRh", "space_group": "Pmma", "property": "magnetocrystalline anisotropy and orbital moments", "method": {"name": "r²SCAN with spin–orbit coupling, in the projected form, by second variation, summed by tetrahedra", "program": "dft", "known_error": "On 20 ferromagnetic metals in our tests, given their measured structures and orders, it had the measured easy direction for 16 and the anisotropy constant within a factor of two for 10, but another order can reverse its sign. r²SCAN has no unique form for spins that can tilt. On 60 random magnets with small cells, in the DFT code but with smearing, older PAW data and coarser k-meshes, the spin–orbit part in its multicollinear form, which we trust less, differed from the projected form's by a median of 21%, and had the other sign for 6. In the projected form, second variation came within 10% of self-consistent runs for 56 of the 58 of those that had both."}, "notes": ["In the calculated order, spins are opposed in half of the Cr–Cr pairs at 2.71 Å and in all at 2.74 Å. The real crystal's pattern can be another.", "The anisotropy is for 0 K, and includes the dipolar energy. We haven't tested the orbital moments against measurements.", "The remaining notes are on the crystal's structure and ground state.", "r²SCAN can give a metal moments that are too large, or that the real one lacks, and can choose the wrong order.", "r²SCAN's large moments on Cr made several metals' volumes over 5% too large in our tests."], "caution": "The crystal's structure or ground state is in some doubt; see the notes after the results.", "structure": {"cell": {"a": 4.297, "b": 2.736, "c": 4.591}, "sites": [["Cr", "2e", 0.25, 0, 0.1794], ["Rh", "2f", 0.25, 0.5, 0.6856]], "relaxed_in": "r²SCAN", "starting_structure": "a calculated one from the Alexandria database"}, "values": {"anisotropy_constant_MJ_per_m3": 1.35, "anisotropy_energy_meV_per_magnetic_atom": 0.23, "easy_axis": "[0.82 0 1]", "hard_axis": "b", "direction_is_clear_of_the_k_point_error": true, "orbital_moments_μB": {"spins along [0.82 0 1]": {"Cr": 0.005}, "spins along [1 0 −0.72]": {"Cr": 0.001}}}, "ground_state": {"method": "r²SCAN", "program": "dft", "energy_above_hull_meV_per_atom": 0, "magnetic_order": "antiferromagnetic"}, "notes_on_the_results": {"notes": ["Spin–orbit coupling is added to the collinear state by second variation. In r²SCAN the spin moments within atomic spheres are Cr ±2.77 μB.", "The easiest direction is [0.82 0 1]. Spins along [1 0 −0.72] cost 0.228 meV per magnetic atom more, and along b, the hardest, 0.302. The barrier between the first two is K = 1.35 MJ/m³, to within about 0.05 from the k-points and how they are summed. The order has less symmetry than the crystal, and these directions are for one of its domains.", "In meV per magnetic atom, the energy along [1 0 −0.72] less that along [0.82 0 1] is made of +0.160 from spin–orbit coupling in second variation with smearing, +0.011 from removing the smearing and +0.057 from the dipolar fields between the atoms (without a sample's shape). Half the change in each element's spin–orbit energy is Cr +0.065, Rh +0.089. That splits what two elements cause together equally between them, and would add up to the first part if second order were exact.", "Orbital moments are means over a site's atoms, projected on orthogonalised (Löwdin) atomic orbitals, in second variation, and positive where parallel to the atom's spin.", "The dipolar part is summed over the spin density of the run without spin–orbit coupling. It leaves out each atom's field on itself, taking an atom to be all the points that lie nearest to it. With touching spheres as the atoms, it would be +0.058 meV per magnetic atom, in place of +0.057.", "In its projected form, r²SCAN sees the spin density only along the direction that is being tested, so a tilt of the spins away from that direction has no exchange field.", "The finest k-mesh has 2,880 points. The directions' energies are summed on it by tetrahedra, which have no smearing but converge more slowly with the k-mesh. The density, the spin and orbital moments and the elements' shares have a Gaussian smearing of 0.1 eV. The PAW data and the cutoff, of 528 eV, are the defaults of the DFT code.", "The remaining notes are on the crystal's structure and ground state.", "In its magnetic order, a distortion strains the crystal by up to 0.7% and shifts atoms by up to 0.04 Å, which is averaged out in the structure that is given."]}, "run_times": {"this_property": ["r²SCAN single point (8 atoms, 360 k-points, spin-polarised): 49 s on 4 vCPUs (Intel Xeon).", "NumPy and SciPy, dipolar sum over the spin density: 6 s on 4 vCPUs (Intel Xeon).", "r²SCAN single point with force-theorem magnetic anisotropy, continued from the converged state (8 atoms, 360 k-points, 2,880-point k-mesh for the non-self-consistent bands, spin-polarised): 11 min on 4 vCPUs (Intel Xeon).", "Together these used 49 vCPU-minutes."]}}